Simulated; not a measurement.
{"formula": "Y3Cu2B2N3", "space_group": "I4/mmm", "property": "plasma frequency and Fermi velocity", "method": {"name": "r²SCAN", "program": "The DFT code and BoltzTraP2 26.3.1", "known_error": "In our tests on 28 metals, its plasma frequencies missed the measured ones by 13% in the median and were mostly too high, most of all in the magnets Fe and FeSn, at 1.7 and 2.6 times the measured."}, "notes": ["BoltzTraP2 interpolated the bands from 198 irreducible k-points. The sums over the Fermi surface are at 300 K, without spin–orbit coupling. The plasma frequency is Drude's, unscreened. All electrons are taken to have one mean free path λ, which isn't calculated. Correlations that make electrons heavier are left out."], "values": {"plasma_frequency_eV": 4.58, "rms_fermi_velocity_1e5_m_per_s": 6.27, "resistivity_times_mean_free_path_1e-16_ohm_m2": 15.7, "lowest_plasma_frequency_eV": 2.33, "highest_plasma_frequency_eV": 5.36, "resistivity_times_mean_free_path_along_best_axis_1e-16_ohm_m2": 11.7, "resistivity_times_mean_free_path_along_worst_axis_1e-16_ohm_m2": 52.6}, "structure": {"cell": {"a": 3.481, "c": 20.418}, "sites": [["Y", "2a", 0, 0, 0], ["Y", "4e", 0, 0, 0.3786], ["Cu", "4d", 0, 0.5, 0.25], ["B", "4e", 0, 0, 0.1847], ["N", "2b", 0, 0, 0.5], ["N", "4e", 0, 0, 0.1141]], "relaxed_in": "r²SCAN", "starting_structure": "a calculated one from the Alexandria database"}, "ground_state": {"method": "r²SCAN", "program": "dft", "energy_above_hull_meV_per_atom": 51, "magnetic_order": "none"}, "notes_on_the_results": {"notes": ["The plasma frequency is 5.36 eV in the ab plane and 2.33 along c, with a root mean square of 4.58. On their own k-mesh, these sums have 0.25 states per eV and atom at the Fermi level.", "The resistivity times λ is 11.7 × 10⁻¹⁶ Ω m² in the ab plane and 52.6 along c, with a harmonic mean of 15.7."]}, "run_times": {"this_property": ["r²SCAN single point with band energies (10 atoms, 400 k-points, bands at 72 k-points): 14 s on 4 vCPUs (AMD EPYC).", "r²SCAN single point with band energies, 2 runs (10 atoms, 400 k-points): 7 s (bands at 198 k-points) and 12 s (bands at 320 k-points) on 16 vCPUs (AMD EPYC).", "BoltzTraP2, band interpolation and Boltzmann transport, 2 runs (10 atoms, 4 bands): 4 s (72 irreducible k-points) and 5 s (198 irreducible k-points) on 4 vCPUs (AMD EPYC).", "Together these used 6.6 vCPU-minutes."]}}